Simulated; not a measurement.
{"formula": "BaIn2HfF8", "space_group": "P2/m", "property": "effective masses", "method": {"name": "r²SCAN without spin–orbit coupling or phonons, as the bare bands' conductivity masses, averaged over each edge's carriers at 300 K", "program": "The DFT code and BoltzTraP2 26.3.1", "known_error": "In our tests against HSE06 with spin–orbit coupling, r²SCAN's mean masses were 8% off for the electrons of 12 semiconductors and 13% off for the holes of nine, which were mostly too light."}, "notes": ["A carrier's mass is the harmonic mean over directions.", "The distance to the next band is the least at one k-point, among the states within 0.1 eV of the edge.", "Coordinates of k are in the reciprocal axes of the conventional cell.", "The remaining notes are on the crystal's structure and ground state.", "The gap of a halide in r²SCAN is typically 25 to 35% too narrow, by our tests."], "structure": {"cell": {"a": 4.45, "b": 7.873, "c": 6.467, "beta": 93.54}, "sites": [["Ba", "1a", 0, 0, 0], ["In", "2l", 0.5, 0.2502, 0.5], ["Hf", "1b", 0, 0.5, 0], ["F", "2m", 0.4951, 0, 0.2463], ["F", "2n", 0.3817, 0.5, 0.1772], ["F", "4o", 0.1079, 0.3032, 0.8159]], "relaxed_in": "r²SCAN", "starting_structure": "a calculated one from the Alexandria database"}, "values": {"electron_mass_mₑ": 0.72, "electron_masses_by_direction_mₑ": {"along a": 0.39, "along b": 1.1, "normal to the ab plane": 1.3}, "electron_density_of_states_mass_mₑ": 0.82, "effective_density_of_conduction_states_at_300_K_per_cm3": 1.8e+19, "conduction_bottom_at": "zone-boundary point k = (0.5, 0, 0)", "distance_to_the_next_conduction_band_eV": 1.02, "hole_mass_mₑ": 1.6, "hole_masses_by_direction_mₑ": {"along b": 0.9, "at 9° from the normal to the bc plane": 1.7, "at 9° from c": 8.0}, "hole_density_of_states_mass_mₑ": 2.1, "effective_density_of_valence_states_at_300_K_per_cm3": 7.4e+19, "valence_top_at": "zone-boundary point k = (0.5, 0, −0.5)", "distance_to_the_next_valence_band_eV": 0.69}, "ground_state": {"method": "r²SCAN", "program": "dft", "energy_above_hull_meV_per_atom": 140, "magnetic_order": "none"}, "run_times": {"this_property": ["r²SCAN single point with band energies, 5 runs (12 atoms, 40 k-points): from 8 s (bands at 74 k-points) to 15 s (bands at 269 k-points) on 16 vCPUs (AMD EPYC), summing to 61 s.", "BoltzTraP2, band interpolation and Boltzmann transport (12 atoms, 2 bands, 574 irreducible k-points): 4 s on 4 vCPUs (AMD EPYC).", "Together these used 17 vCPU-minutes."]}}